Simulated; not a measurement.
{"formula": "Rh2CuAl3", "space_group": "Cmmm", "property": "relaxed structure and formation energy", "method": {"name": "r²SCAN", "program": "dft", "known_error": "On alloys and other crystals with few anions or none in our tests, it missed measured formation enthalpies by 0.05 eV per atom and volumes by 1.5% on average. Its competing phases and elements may have used any of our builds. Put on one zero, their energies agreed within 0.13 meV per atom in nine of ten, but about one magnetic run in fifty ended in another state."}, "notes": ["A learned potential took the relaxation's first steps, and DFT finished it. No distortion of lower symmetry was looked for, except any that an order of spins or orbitals brings, so the crystal may be unstable against one.", "The hull is built from a list of measured and predicted phases of these elements, in the same method. Most of those were relaxed by a learned potential and then loosely by DFT, which in a few left the potential's cell as it was.", "In our tests the cohesive energies of 22 transition metals missed by 0.4 eV per atom on average, and a compound carries its elements' errors in proportion.", "The states at the Fermi level are averaged over about 0.1 eV.", "A label such as Al1 counts that element's sites, in the structure's order.", "The formation energy is relative to fcc Rh, fcc Cu and fcc Al.", "Our list of phases has no other structure of this formula, so none was compared."], "structure": {"cell": {"a": 4.211, "b": 12.699, "c": 2.957}, "sites": [["Rh", "4i", 0, 0.3358, 0], ["Cu", "2a", 0, 0, 0], ["Al", "2c", 0.5, 0, 0.5], ["Al", "4j", 0, 0.1678, 0.5]], "relaxed_in": "r²SCAN", "before_relaxation": {"source": "a calculated one from the Alexandria database", "space_group": "Cmmm", "cell": {"a": 4.243, "b": 12.84, "c": 2.987}, "sites": [["Rh", "4i", 0, 0.3362, 0], ["Cu", "2a", 0, 0, 0], ["Al", "2c", 0.5, 0, 0.5], ["Al", "4j", 0, 0.1683, 0.5]]}}, "values": {"formation_energy_eV_per_atom": -0.839, "energy_above_hull_meV_per_atom": 52, "cohesive_energy_eV_per_atom": 5.1, "band_gap_eV": 0.0, "states_at_fermi_level_per_eV_per_atom": 0.39, "unenhanced_sommerfeld_coefficient_mJ_per_K2_per_mol_of_atoms": 0.91, "density_g_per_cm3": 7.36, "volume_Å3_per_atom": 13.18, "magnetic_order": "none", "dimensions_of_bonding": 3, "is_polar": false, "nearest_neighbours_Å": {"Rh–Al": 2.56, "Cu–Al": 2.57}, "neighbours": {"Rh": "8 Al (2 at 2.56, 4 at 2.57 and 2 at 2.60 Å), 4 Rh (2 at 2.96 and 2 at 3.03 Å) and 2 Cu at 2.96 Å", "Cu": "8 Al (4 at 2.57 and 4 at 2.59 Å), 2 Cu at 2.96 Å and 4 Rh at 2.96 Å", "Al1": "4 Rh at 2.56 Å, 4 Cu at 2.57 Å and 6 Al (2 at 2.96 and 4 at 3.00 Å)", "Al2": "6 Rh (4 at 2.57 and 2 at 2.60 Å), 2 Cu at 2.59 Å and 6 Al (4 at 2.96 and 2 at 3.00 Å)"}, "lowest_mixture_of_other_formulas": [{"formula": "RhCuAl2", "space_group": "Cmme", "share_of_atoms": 0.667, "formation_energy_eV_per_atom": -0.754, "structure_is_by_analogy": true}, {"formula": "RhAl", "space_group": "Pm-3m", "share_of_atoms": 0.333, "formation_energy_eV_per_atom": -1.167, "structure_is_from": "the Materials Project"}], "energy_above_that_mixture_meV_per_atom": 52}, "notes_on_the_results": {"notes": ["No lower state came from starting with parallel or opposed spins."]}, "run_times": {"relaxation_and_ground_state": ["The learned potential PET-MAD, first guess at the structure, which DFT may not use (6 atoms): 11 s on 4 vCPUs (AMD EPYC).", "r²SCAN single point, 10 runs: from 6 s (6 atoms, 384 k-points, light settings) to 44 s (12 atoms, 192 k-points, spin-polarised, light settings) on 4 vCPUs (Intel Xeon), summing to 2.8 min.", "r²SCAN single point (12 atoms, 192 k-points, spin-polarised, light settings): 5 s on 16 vCPUs (AMD EPYC).", "r²SCAN relaxation (6 atoms, 486 k-points, 5 steps): 14 s on 4 vCPUs (Intel Xeon).", "r²SCAN relaxation (6 atoms, 1,080 k-points, 4 steps): 16 s on 16 vCPUs (Intel Xeon).", "r²SCAN single point with band energies (6 atoms, 560 k-points, bands at 432 k-points): 5 s on 16 vCPUs (AMD EPYC).", "Together these used 20 vCPU-minutes."]}}